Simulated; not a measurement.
{"formula": "ScHf3N", "space_group": "Pmn2_1", "property": "relaxed structure and formation energy", "method": {"name": "r²SCAN", "program": "dft", "known_error": "On compounds other than oxides and halides in our tests, it missed measured formation enthalpies by 0.06 eV per atom and volumes by 1.6% on average. Its competing phases and elements may have used one too. Put on one zero, their energies agreed within 0.13 meV per atom in nine of ten, but about one magnetic run in fifty ended in another state."}, "notes": ["A learned potential took the relaxation's first steps, and DFT finished it. No distortion of lower symmetry was looked for, except any that an order of spins or orbitals brings, so the crystal may be unstable against one.", "The values with spin–orbit coupling rest on a further run, with no atom moved. All the others leave it out.", "The hull is built from a list of measured and predicted phases of these elements, in the same method. Most of those were relaxed by a learned potential and then loosely by DFT, which in a few left the potential's cell as it was.", "In our tests the cohesive energies of 22 transition metals missed by 0.4 eV per atom on average, and a compound carries its elements' errors in proportion.", "The states at the Fermi level are averaged over about 0.1 eV.", "A label such as Hf1 counts that element's sites, in the structure's order.", "The formation energy is relative to hcp Sc (ferromagnetic in r²SCAN, unlike the real metal; the moments lower it by about 40 meV per atom), hcp Hf and N₂ molecules.", "Our list of phases has no other structure of this formula, so none was compared."], "structure": {"cell": {"a": 6.445, "b": 5.637, "c": 5.139}, "sites": [["Sc", "2a", 0, 0.1745, 0], ["Hf", "2a", 0, 0.8295, 0.5007], ["Hf", "4b", 0.2487, 0.3516, 0.5099], ["N", "2a", 0, 0.5098, 0.7538]], "relaxed_in": "r²SCAN", "before_relaxation": {"source": "a calculated one from the Alexandria database", "space_group": "Pmn2_1", "cell": {"a": 6.454, "b": 5.645, "c": 5.151}, "sites": [["Sc", "2a", 0, 0.1729, 0], ["Hf", "2a", 0, 0.8302, 0.4992], ["Hf", "4b", 0.2488, 0.351, 0.5088], ["N", "2a", 0, 0.5098, 0.7525]]}}, "values": {"formation_energy_eV_per_atom": -0.807, "energy_above_hull_meV_per_atom": 73, "cohesive_energy_eV_per_atom": 6.39, "band_gap_eV": 0.0, "states_at_fermi_level_per_eV_per_atom": 0.68, "unenhanced_sommerfeld_coefficient_mJ_per_K2_per_mol_of_atoms": 1.61, "density_g_per_cm3": 10.57, "volume_Å3_per_atom": 18.67, "magnetic_order": "none", "formation_energy_with_spin_orbit_eV_per_atom": -0.809, "band_gap_with_spin_orbit_eV": 0.0, "states_at_fermi_level_with_spin_orbit_per_eV_per_atom": 0.68, "dimensions_of_bonding": 3, "is_polar": true, "nearest_neighbours_Å": {"Hf–N": 2.22, "Sc–N": 2.27}, "neighbours": {"Sc": "1 N at 2.27 Å and 12 Hf at 3.12 to 3.38 Å", "Hf1": "1 N at 2.22 Å, 8 Hf at 3.14 to 3.35 Å and 4 Sc (3 at 3.22 and 1 at 3.23 Å)", "Hf2": "2 N at 2.22 and 2.23 Å (136° apart), 8 Hf at 3.07 to 3.35 Å and 4 Sc at 3.12 to 3.38 Å", "N": "5 Hf (3 at 2.22 and 2 at 2.23 Å) and 1 Sc at 2.27 Å [NHf₅Sc octahedron, angles 87 to 94°]"}, "lowest_mixture_of_other_formulas": [{"formula": "ScHf15", "space_group": "P-6m2", "share_of_atoms": 0.533, "formation_energy_eV_per_atom": -0.004, "structure_is_by_analogy": true}, {"formula": "Sc5HfN6", "space_group": "C2/m", "share_of_atoms": 0.4, "formation_energy_eV_per_atom": -2.196, "structure_is_from": "Alexandria"}, {"formula": "Hf", "share_of_atoms": 0.067}], "energy_above_that_mixture_meV_per_atom": 73}, "notes_on_the_results": {"notes": ["No lower state came from starting with parallel spins."]}, "run_times": {"relaxation_and_ground_state": ["The learned potential PET-MAD, first guess at the structure, which DFT may not use (10 atoms): 16 s on 4 vCPUs (Intel Xeon).", "r²SCAN single point, 4 runs (10 atoms): from 21 s (160 k-points, light settings) to 54 s (490 k-points) on 4 vCPUs (Intel Xeon), summing to 2.5 min.", "r²SCAN single point (10 atoms, 160 k-points, spin-polarised, light settings): 3 s on one H100 GPU.", "r²SCAN relaxation (10 atoms, 200 k-points, 5 steps): 50 s on 4 vCPUs (Intel Xeon 6975P-C).", "r²SCAN single point with band energies (10 atoms, 240 k-points, bands at 228 k-points): 53 s on 4 vCPUs (AMD EPYC 9R45).", "r²SCAN single point with density of states (10 atoms, 108 k-points, 864-point k-mesh for the density of states): 40 s on 4 vCPUs (Intel Xeon 6975P-C).", "r²SCAN+SOC single point with density of states (10 atoms, 108 k-points, 864-point k-mesh for the density of states): 5 s on one H100 GPU.", "Together these used 21 vCPU-minutes and 8 s of an H100."]}}